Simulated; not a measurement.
{"formula": "Na3Y3PtO8", "space_group": "R-3m", "property": "band gap", "method": {"name": "HSE06, without phonons or spin–orbit coupling, but for the values that name the coupling", "program": "dft", "known_error": "We have no test on such crystals, and in our tests on nine compounds of Pd, Pt or Ir without moments, none an oxide, fluoride or chloride, HSE06 missed the measured gap by 0.3 eV on average, either way."}, "notes": ["If this gap lies between the filled and the empty d levels of Pt, excitations within that shell can absorb light far below it.", "The change that spin–orbit coupling makes to the gap is from HSE06 made self-consistent with it.", "Coordinates of k are in the reciprocal axes of the conventional cell."], "structure": {"cell": {"a": 6.661, "c": 16.358}, "sites": [["Na", "9d", 0.5, 0, 0.5], ["Y", "9e", 0.5, 0, 0], ["Pt", "3a", 0, 0, 0], ["O", "6c", 0, 0, 0.2633], ["O", "18h", 0.1526, 0.8474, 0.0678]], "relaxed_in": "r²SCAN", "starting_structure": "a calculated one from the Alexandria database"}, "values": {"band_gap_eV": 3.56, "gap_type": "direct", "valence_top_at": "zone-boundary point k = (0, 0.5, 1)", "conduction_bottom_at": "zone-boundary point k = (0, 0.5, 1)", "least_direct_gap_eV": 3.56, "band_gap_with_spin_orbit_eV": 3.44, "least_direct_gap_with_spin_orbit_eV": 3.44}, "ground_state": {"method": "r²SCAN", "program": "dft", "energy_above_hull_meV_per_atom": 71, "band_gap_eV": 2.25, "band_gap_with_spin_orbit_eV": 2.11, "magnetic_order": "none"}, "run_times": {"this_property": ["HSE06 single point with band energies (15 atoms, 50 k-points, bands at 2 k-points): 22 s on 16 vCPUs (Intel Xeon).", "HSE06 single point (15 atoms, 16 k-points): 8 s on 16 vCPUs (Intel Xeon).", "HSE06+SOC single point (15 atoms, 16 k-points): 42 s on 16 vCPUs (Intel Xeon).", "Together these used 19 vCPU-minutes."]}}